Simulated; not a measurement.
{"formula": "Hf2MoGa", "space_group": "P4/mmm", "property": "optical response and colour of a metal", "method": {"name": "r²SCAN", "program": "dft", "known_error": "In our tests on 21 metals, its reflectance near 633 nm missed the measured one by 4 percentage points in the median, but by 19 to 28 in copper, TiN and AuAl₂, and in an earlier test by 38 in VN."}, "notes": ["The spectrum is that of independent particles, without local fields or spin–orbit coupling. The free electrons' damping isn't calculated, but taken as 0.1 eV. The transitions between bands are smeared by 0.1 eV, and their lifetimes, which would smooth peaks and dips, are left out.", "A reflectance is a flat surface's at normal incidence, and the colour is that of its mirror reflection in daylight. They and ε are means over polarisations. The film is free-standing and has that mean ε, and the sunlight is AM1.5G. The sphere is far smaller than the wavelength, and a value for a range is a mean over photon energy. The dip is the lowest clear local minimum from 390 to 750 nm, and its place is only rough.", "The lowest plasmon is taken as the first energy at which ε₁ rises through zero with an ε₂ under 2, or under 5 if that zero is sharp. The strongest peak of energy loss can lie far higher. Over 8 eV ε₁ often grazes zero, so the plasmon can be many eV wide, and another zero could have counted. Its energy hasn't been tested against measurement."], "values": {"unscreened_plasma_energy_of_free_electrons_eV": 4.6, "least_unscreened_plasma_energy_over_polarisations_eV": 4.23, "polarisation_of_plasmon_and_onset": "along c", "lowest_plasmon_eV": 17.44, "interband_onset_eV": null, "reflectance_percent": {"450 nm": 52, "550 nm": 48, "633 nm": 47, "650 nm": 47}, "permittivity_at_633_nm": {"ε1": 8.7, "ε2": 17}, "dip_in_reflectance": {"wavelength_nm": 620, "reflectance_percent": 47}, "interband_ε2": {"0.5 eV": 50, "0.75 eV": 37, "1 eV": 20, "1.25 eV": 18, "1.5 eV": 19, "2 eV": 17, "3 eV": 26, "5 eV": 7.8}, "colour_CIELAB": {"L*": 75, "a*": 0, "b*": -4, "C*": 4}, "sunlight_absorbed_by_an_opaque_piece_percent": 46, "daylight_through_a_10_nm_film_percent": 22, "width_of_hyperbolic_range_eV": 0.0, "absorption_of_a_small_sphere_in_water_um2_per_um3": {"400 to 700 nm": 9.0, "700 to 1350 nm": 6.1}, "mean_interband_ε2_from_800_to_2500_nm": 27}, "structure": {"cell": {"a": 4.54, "c": 3.509}, "sites": [["Hf", "2e", 0, 0.5, 0.5], ["Mo", "1a", 0, 0, 0], ["Ga", "1c", 0.5, 0.5, 0]], "relaxed_in": "r²SCAN", "starting_structure": "a calculated one from the Alexandria database"}, "ground_state": {"method": "r²SCAN", "program": "dft", "energy_above_hull_meV_per_atom": 52, "magnetic_order": "none"}, "notes_on_the_results": {"notes": ["The free electrons' plasma energy is 4.60 eV (4.2 across c and 5.3 along c). The plasmon is given for light polarised along c, where the crystal conducts best. That polarisation's ε₁ first rises through zero at 1.22 eV, but with an ε₂ of 22 that is too damped to count as a plasmon. The lowest zero that is sharp, or has little loss, is the plasmon at 17.44 eV.", "Up to 8 eV, the mean ε₂ of the transitions between bands has a local peak of 27 at 3.1 eV. For light polarised along c, the ε₂ of the transitions between bands is already over 1 at 0.3 eV, the lowest energy that is looked at, so no onset is given. A clear window, in which it stays under 1 just above the plasmon, is looked for only where the plasmon lies under 5 eV.", "At 633 nm, depending on the polarisation, it reflects 45% across c and 49% along c, a contrast of 4 points.", "The absorption of a small sphere of it in water has no strong, clear peak between 0.5 and 5 eV, but rises to 67 μm² per μm³ by 5 eV. The sphere's plasmon needs ε₁ near −3.5 and a small ε₂.", "From 5.60 eV to 6.25 eV, ε₁ is negative for one polarisation and positive for another, and that is the widest of several such stretches. But to count as hyperbolic it has to be larger in size than ε₂ in both, and no such range is 0.05 eV wide. Within that stretch it comes nearest at 6.04 eV, where ε is −4.1 + 6.9i across c and 0.48 + 7.5i along c."]}, "run_times": {"this_property": ["r²SCAN single point with independent-particle optics (4 atoms, 784 k-points, 392-point k-mesh for the optics, 77 bands, k·p interpolation between the k-points): 22 s on 4 vCPUs (AMD EPYC)."]}}